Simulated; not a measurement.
{"formula": "Cs2NaAlF6", "space_group": "R-3m", "property": "refractive index and optical absorption", "method": {"name": "r²SCAN by independent particles, moved to HSE06's gap, without excitons, local fields, phonons or spin–orbit coupling", "program": "dft", "known_error": "In our tests on 54 crystals with direct gaps over 1.2 eV, it missed the refractive index measured below the gap by 3% on average, while Abbe numbers were about a quarter too high, and absorption near the edge was often only half the measured."}, "notes": ["The onsets rest on HSE06's gap, which is too narrow in such halides, and leave out excitons, which lower a real edge and so take back part of that error. In our tests on five, that gap lay from 1.5 eV under the measured edge of absorption to 0.3 above it.", "The remaining notes are on the crystal's structure and ground state.", "The gap of a halide in r²SCAN is typically 25 to 35% too narrow, by our tests."], "caution": "The crystal's structure or ground state is in some doubt; see the notes after the results.", "values": {"refractive_index_at_long_wavelengths": 1.47, "electronic_permittivity": 2.17, "refractive_index_at_589_nm": 1.48, "birefringence_at_long_wavelengths": 0.003, "birefringence_at_589_nm": 0.003, "abbe_number": 100, "onset_of_direct_absorption_at_1_per_μm_eV": 9.47, "onset_above_band_gap_eV": 0.26, "onset_of_direct_absorption_at_10_per_μm_eV": 10.17, "direct_absorption_at_589_nm_per_μm": 0, "efficiency_of_an_ideal_solar_cell_0.5_μm_thick_by_direct_absorption_percent": 0.0}, "structure": {"cell": {"a": 6.168, "c": 29.746}, "sites": [["Cs", "6c", 0, 0, 0.128], ["Cs", "6c", 0, 0, 0.2808], ["Na", "6c", 0, 0, 0.402], ["Al", "3a", 0, 0, 0], ["Al", "3b", 0, 0, 0.5], ["F", "18h", 0.1368, 0.8632, 0.4635], ["F", "18h", 0.1411, 0.8589, 0.035]], "relaxed_in": "r²SCAN", "starting_structure": "a measured one from the Crystallography Open Database"}, "ground_state": {"method": "r²SCAN", "program": "dft", "energy_above_hull_meV_per_atom": 0, "magnetic_order": "none"}, "notes_on_the_results": {"notes": ["Every transition is moved up by 1.25 eV, which makes the least direct gap 9.24 eV, as in HSE06. The band gap in HSE06 is 9.20 eV, and without phonons nothing is absorbed between the two.", "The transition across r²SCAN's least direct gap, at Γ, is forbidden or nearly so: its Kane energy 2|p|²/m is under 0.01 eV. The first transition at that point whose mean Kane energy is 1 eV or more lies 0.20 eV higher.", "Some polarisation reaches 1 per μm at 9.45 eV, and at 9.56 eV all of them do, a spread of 0.11 eV. By axis, it is first reached at 9.45 eV across c and 9.56 eV along c.", "Up to 16 eV, the mean ε₂, smoothed, has peaks of 2.1 at 12.0 eV and 4.2 at 15.4 eV.", "The remaining notes are on the crystal's structure and ground state.", "Learned potentials relaxed some other structures of this formula and put them higher, and DFT didn't calculate them, so one may still be lower."]}, "run_times": {"this_property": ["HSE06 single point with band energies (20 atoms, 25 k-points, bands at 4 k-points): 25 s on 16 vCPUs (AMD EPYC).", "r²SCAN single point with independent-particle optics, 2 runs (20 atoms, 64 k-points): 18 s (1 k-point for the optics, 54 empty bands) and 14 min (82 empty bands) on 4 vCPUs (AMD EPYC).", "Together these used 63 vCPU-minutes."]}}